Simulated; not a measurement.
{"formula": "MgFeScO4", "space_group": "Imma", "property": "lattice thermal conductivity", "of": {"temperature_K": 300}, "method": {"name": "the phonons' Boltzmann equation with three-phonon, four-phonon and isotope scattering but none by spins, and wave-like tunnelling between branches, on forces from r²SCAN+U", "program": "The DFT code, phono3py 4.13 and FourPhonon 1.3, with our own scripts for the force constants", "known_error": "In our test of r²SCAN near 300 K on 44 crystals that are bonded in three dimensions, it lay typically 13% above single crystals' measured values and 50% above polycrystals', and one in ten was off by a factor of 2. None of those was a metal or a magnet, or held hydrogen."}, "notes": ["The conductivity is a mean over directions, for the perfect lattice as it is at 0 K, whether or not that survives to this temperature.", "The force constants were fitted to the forces in 50 randomly displaced supercells, with Born charges found by perturbation theory with PBEsol+U, on the crystal as relaxed in that, with a U of 3.5 eV on Fe.", "The forces are those of the antiferromagnetic state that was calculated, at 0 K. Heat that the spins carry is left out, and so is their scattering of phonons. That scattering would lower the lattice's part, above all where the spins are disordered. In our test at 300 K, MnF₂, MnO and MnTe, and NiO and Fe₂O₃ with a U, came out at 0.7 to 1.4 times their measured conductivities, but Cr₂O₃ at 3.4 times.", "The strongest bonds set the cubic forces' share, which says little of a loosely held atom.", "The carriers' medians are weighted by the heat that each mode carries, and that of the free path needn't be the product of the other two. These medians follow whichever modes still carry the heat, so more scattering can raise them.", "Branches are counted from the lowest at each wavevector.", "The phonons' mesh has 630 wavevectors, and a listed mode's share of the heat is that of all its equivalent wavevectors together. The modes nearest Γ also stand for the longer waves that the mesh misses, so their shares, and those of the lowest frequencies, depend on the mesh.", "Tunnelling between branches is in the conductivity, and is left out of the shares of the heat and of the medians.", "The crystal is taken as perfectly ordered, and any mixing of its elements on one kind of site, as in a solid solution, would usually lower the conductivity, and greatly if their masses differ widely.", "An element's sites are numbered in the order in which the structure lists them.", "The heat capacity and the diffusivity too are the vibrations' alone.", "Wavevectors q are in the reciprocal axes of the conventional cell.", "The remaining notes are on the crystal's structure and ground state.", "In our tests on oxides, the gap in r²SCAN with a U missed measured ones by 0.5 eV on average, and was about as often too wide as too narrow.", "r²SCAN+U can choose the wrong magnetic order, or give one to a crystal that really has none."], "values": {"conductivity_W_per_m_K": 25, "conductivity_by_axis_W_per_m_K": {"a": 23, "b": 27, "c": 23}, "isotopically_pure_conductivity_W_per_m_K": 25, "conductivity_in_100_nm_grains_W_per_m_K": 12, "conductivity_by_axis_within_one_100_nm_grain_W_per_m_K": {"a": 11, "b": 13, "c": 11}, "frequency_below_which_heat_is_carried_in_100_nm_grains_cm-1": {"50%": 126, "90%": 288}, "percent_of_heat_by_the_lowest_three_branches_in_100_nm_grains": 68, "lattice_thermal_diffusivity_mm2_per_s": 8.8, "isochoric_heat_capacity_MJ_per_m3_K": 2.8, "heat_carriers": {"median_free_path_nm": 120, "median_speed_km_per_s": 4.5, "median_lifetime_ps": 24, "percent_of_heat_capacity_that_carries_half_the_heat": 0.65}, "frequency_below_which_heat_is_carried_cm-1": {"50%": 88, "90%": 221}, "percent_of_heat_by_frequency_cm-1": {"0 to 50": 23, "50 to 100": 34, "100 to 150": 25, "150 to 200": 6, "200 to 250": 4, "250 to 300": 3, "over 300": 5}, "percent_of_heat_by_branch": {"1": 22, "2": 41, "3": 20, "4": 2, "5": 1, "6": 1, "7 to 42": 12}, "modes_that_carry_the_most_heat": [{"branch": 2, "at": "q = (0, 1/7, 0)", "equivalent_wavevectors": 2, "frequency_cm-1": 38, "speed_km_per_s": 4.9, "lifetime_ps": 220, "percent_of_heat": 3.7}, {"branch": 2, "at": "q = (1/9, 0, 0)", "equivalent_wavevectors": 2, "frequency_cm-1": 29, "speed_km_per_s": 4.7, "lifetime_ps": 300, "percent_of_heat": 3.4}, {"branch": 2, "at": "q = (1/9, 1/7, 1/5)", "equivalent_wavevectors": 8, "frequency_cm-1": 61, "speed_km_per_s": 4.7, "lifetime_ps": 68, "percent_of_heat": 3.1}, {"branch": 2, "at": "q = (1/9, 1/7, 0)", "equivalent_wavevectors": 4, "frequency_cm-1": 48, "speed_km_per_s": 4.7, "lifetime_ps": 120, "percent_of_heat": 2.9}, {"branch": 2, "at": "q = (0, 0, 1/5)", "equivalent_wavevectors": 2, "frequency_cm-1": 38, "speed_km_per_s": 4.8, "lifetime_ps": 170, "percent_of_heat": 2.9}, {"branch": 1, "at": "q = (0, 0, 1/5)", "equivalent_wavevectors": 2, "frequency_cm-1": 38, "speed_km_per_s": 4.7, "lifetime_ps": 170, "percent_of_heat": 2.7}, {"branch": 1, "at": "q = (1/9, 1/7, 0)", "equivalent_wavevectors": 4, "frequency_cm-1": 47, "speed_km_per_s": 4.7, "lifetime_ps": 94, "percent_of_heat": 2.3}, {"branch": 3, "at": "q = (1/9, 0, 0)", "equivalent_wavevectors": 2, "frequency_cm-1": 50, "speed_km_per_s": 8.1, "lifetime_ps": 70, "percent_of_heat": 2.3}], "heat_capacity_weighted_anharmonic_linewidth_percent_of_frequency": 0.98, "cubic_forces_at_classical_thermal_displacements_percent_of_harmonic": 16, "four_phonon_percent_of_heat_carrying_phonons_scattering": 3, "tunnelling_percent_of_conductivity": 2}, "structure": {"cell": {"a": 5.992, "b": 6.113, "c": 8.516}, "sites": [["Mg", "4c", 0.25, 0.25, 0.25], ["Fe", "4e", 0, 0.25, 0.6292], ["Sc", "4a", 0, 0, 0], ["O", "8h", 0, 0.0095, 0.2456], ["O", "8i", 0.2401, 0.25, 0.0045]], "relaxed_in": "r²SCAN+U (U = 2.5 eV on Fe)", "starting_structure": "a calculated one from the Alexandria database"}, "ground_state": {"method": "r²SCAN+U", "program": "dft", "energy_above_hull_meV_per_atom": 48, "magnetic_order": "antiferromagnetic"}, "notes_on_the_results": {"notes": ["The conductivity would be 3% higher without four-phonon scattering, and unchanged in the relaxation-time approximation.", "Our own correction for the longest sound waves, which phono3py's mesh samples poorly, gives 15% of the conductivity.", "The grains' walls are taken to scatter every phonon. The conductivity in grains includes 0.46 W/(m K) of tunnelling, which was calculated again with the walls' scattering added to the modes' widths. The values by axis within one grain include tunnelling.", "By the fitted force constants, the lowest optical mode at Γ is 152 cm⁻¹, with 66% of its kinetic energy on Sc, 19% on Mg and 14% on O (13% on O1); and the lowest mode of the waves that double the cell, at q = (1/2, 0, 1/2), is 112 cm⁻¹, with 37% of its kinetic energy on Sc, 29% on O (15% on O1 and 13% on O2) and 26% on Fe. A mode can be low because its atoms are heavy, so these shares needn't show which atom is held most loosely.", "A separate calculation of its harmonic spectrum, by frozen waves, found no imaginary mode at its own wavevectors."]}, "run_times": {"this_property": ["Drawing of randomly displaced supercells: 3 s on 4 vCPUs (AMD EPYC).", "r²SCAN+U single point, 54 runs (spin-polarised): from 11 s (84 atoms, 4 k-points) to 67 s (140 atoms, 6 k-points) on 16 vCPUs, summing to 28 min.", "PBEsol+U single point (28 atoms, 36 k-points, spin-polarised): 18 s on 4 vCPUs (AMD EPYC).", "PBEsol+U single point (28 atoms, 144 k-points, spin-polarised): 18 s on 16 vCPUs (AMD EPYC).", "PBEsol+U relaxation (28 atoms, 36 k-points, spin-polarised, 5 steps): 16 s on 16 vCPUs (AMD EPYC).", "PBEsol+U single point with band energies, 2 runs (28 atoms, 144 k-points, spin-polarised): 15 s (bands at 4 k-points) and 29 s (bands at 72 k-points) on 16 vCPUs (AMD EPYC).", "PBEsol+U DFPT permittivity and Born charges with their ground state (28 atoms, 72 k-points, further k-points of its own for the field's response, spin-polarised): 94 s on 16 vCPUs (AMD EPYC).", "phono3py and FourPhonon, phonon Boltzmann transport with three-phonon scattering and randomly sampled four-phonon processes, after a fit of force constants to given forces (14 atoms, 630 three-phonon q-points): 4.0 min on 16 vCPUs (AMD EPYC).", "Together these used 9.4 vCPU-hours."]}}